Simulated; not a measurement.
{"formula": "Ba2PdCu3Ge4", "space_group": "P-4m2", "property": "relaxed structure and formation energy", "method": {"name": "r²SCAN", "program": "dft", "known_error": "On alloys and other crystals with few anions or none in our tests, it missed measured formation enthalpies by 0.05 eV per atom and volumes by 1.5% on average. Its competing phases and elements may have used any of our builds. Put on one zero, their energies agreed within 0.13 meV per atom in nine of ten, but about one magnetic run in fifty ended in another state."}, "notes": ["A learned potential took the relaxation's first steps, and DFT finished it. No distortion of lower symmetry was looked for, except any that an order of spins or orbitals brings, so the crystal may be unstable against one.", "The hull is built from a list of measured and predicted phases of these elements, in the same method. Most of those were relaxed by a learned potential and then loosely by DFT, which in a few left the potential's cell as it was.", "In our tests the cohesive energies of 22 transition metals missed by 0.4 eV per atom on average, and a compound carries its elements' errors in proportion.", "The states at the Fermi level are averaged over about 0.1 eV.", "A label such as Cu1 counts that element's sites, in the structure's order.", "The formation energy is relative to bcc Ba, fcc Pd (ferromagnetic in r²SCAN, unlike the real metal; the moments lower that metal by about 10 meV per Pd atom), fcc Cu and diamond Ge.", "Our list of phases has no other structure of this formula, so none was compared."], "structure": {"cell": {"a": 4.424, "c": 10.431}, "sites": [["Ba", "2g", 0, 0.5, 0.2511], ["Pd", "1a", 0, 0, 0], ["Cu", "1b", 0.5, 0.5, 0], ["Cu", "2g", 0, 0.5, 0.6185], ["Ge", "1c", 0.5, 0.5, 0.5], ["Ge", "1d", 0, 0, 0.5], ["Ge", "2g", 0, 0.5, 0.8831]], "relaxed_in": "r²SCAN", "before_relaxation": {"source": "a calculated one from the Alexandria database", "space_group": "P-4m2", "cell": {"a": 4.461, "c": 10.52}, "sites": [["Ba", "2g", 0, 0.5, 0.25], ["Pd", "1a", 0, 0, 0], ["Cu", "1b", 0.5, 0.5, 0], ["Cu", "2g", 0, 0.5, 0.6201], ["Ge", "1c", 0.5, 0.5, 0.5], ["Ge", "1d", 0, 0, 0.5], ["Ge", "2g", 0, 0.5, 0.8813]]}}, "values": {"formation_energy_eV_per_atom": -0.388, "energy_above_hull_meV_per_atom": 76, "cohesive_energy_eV_per_atom": 3.93, "band_gap_eV": 0.0, "states_at_fermi_level_per_eV_per_atom": 0.48, "unenhanced_sommerfeld_coefficient_mJ_per_K2_per_mol_of_atoms": 1.14, "density_g_per_cm3": 7.01, "volume_Å3_per_atom": 20.41, "magnetic_order": "none", "dimensions_of_bonding": 3, "is_polar": false, "nearest_neighbours_Å": {"Cu–Ge": 2.53, "Pd–Ge": 2.53, "Ba–Ge": 3.41}, "neighbours": {"Ba": "8 Ge (4 at 3.41 and 4 at 3.43 Å), 6 Cu (4 at 3.41 and 2 at 3.43 Å) and 2 Pd at 3.43 Å [1 more Ge at 3.84 Å]", "Pd": "4 Ge at 2.53 Å, 4 Cu at 3.13 Å and 4 Ba at 3.43 Å", "Cu1": "4 Ge at 2.53 Å, 4 Pd at 3.13 Å and 4 Ba at 3.43 Å", "Cu2": "5 Ge (4 at 2.53 and 1 at 2.76 Å) and 4 Ba at 3.41 Å", "Ge1 and Ge2": "4 Cu at 2.53 Å, 4 Ge at 3.13 Å and 4 Ba at 3.41 Å", "Ge3": "2 Pd at 2.53 Å, 3 Cu (2 at 2.53 and 1 at 2.76 Å) and 4 Ba at 3.43 Å [1 more Ba at 3.84 Å]"}, "shortest_distances_of_other_pairs_Å": {"Cu–Cu": 3.99}, "lowest_mixture_of_other_formulas": [{"formula": "Ba2CuGe3", "space_group": "Fmmm", "share_of_atoms": 0.36, "formation_energy_eV_per_atom": -0.602, "structure_is_from": "OQMD"}, {"formula": "BaPdGe3", "space_group": "I4mm", "share_of_atoms": 0.3, "formation_energy_eV_per_atom": -0.585, "structure_is_from": "the Materials Project"}, {"formula": "Cu", "share_of_atoms": 0.24}, {"formula": "BaPd2Ge2", "space_group": "Cmcm", "share_of_atoms": 0.1, "formation_energy_eV_per_atom": -0.717, "structure_is_from": "Alexandria"}], "energy_above_that_mixture_meV_per_atom": 76}, "notes_on_the_results": {"notes": ["No lower state came from starting with parallel spins."]}, "run_times": {"relaxation_and_ground_state": ["The learned potential PET-MAD, first guess at the structure, which DFT may not use (10 atoms): 12 s on 4 vCPUs (AMD EPYC).", "r²SCAN single point, 5 runs (10 atoms): from 13 s (192 k-points, light settings) to 26 s (432 k-points) on 4 vCPUs (AMD EPYC), summing to 93 s.", "r²SCAN relaxation, 2 runs (10 atoms, 5 steps): 6 s (196 k-points) and 22 s (432 k-points) on 16 vCPUs (AMD EPYC).", "r²SCAN single point with band energies (10 atoms, 256 k-points, bands at 121 k-points): 17 s on 16 vCPUs (AMD EPYC).", "Together these used 19 vCPU-minutes."]}}